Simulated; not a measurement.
{"formula": "V2RhIr5", "space_group": "Amm2", "property": "Mössbauer parameters", "of": {"nucleus": "193Ir"}, "method": {"name": "r²SCAN", "program": "dft", "known_error": "These runs use's own PAW data, which differ from the ground state's."}, "notes": ["Spin–orbit coupling is left out, which can move the gradients at and beside Ir. In our tests it moved some heavy elements' by next to nothing, and Bi's in Bi₂Se₃ by over half."], "structure": {"cell": {"a": 4.319, "b": 5.426, "c": 9.364}, "sites": [["V", "2a", 0, 0, 0], ["V", "2b", 0.5, 0, 0.3319], ["Rh", "2a", 0, 0, 0.4984], ["Ir", "2b", 0.5, 0, 0.833], ["Ir", "4d", 0, 0.2482, 0.2493], ["Ir", "4e", 0.5, 0.2499, 0.0817]], "relaxed_in": "r²SCAN", "starting_structure": "a calculated one from the Open Quantum Materials Database"}, "values": {"sites": {"Ir1": {"isomer_shift_mm_per_s": 0.76, "quadrupole_splitting_mm_per_s": -1.11, "Vzz_1e21_V_per_m2": -6.75, "asymmetry": 0.65, "Vzz_axis": "along a"}, "Ir2": {"isomer_shift_mm_per_s": 0.82, "quadrupole_splitting_mm_per_s": -1.54, "Vzz_1e21_V_per_m2": -9.32, "asymmetry": 0.66, "Vzz_axis": "along a"}, "Ir3": {"isomer_shift_mm_per_s": 0.8, "quadrupole_splitting_mm_per_s": 1.1, "Vzz_1e21_V_per_m2": 6.52, "asymmetry": 0.76, "Vzz_axis": "towards a neighbouring V"}}, "mean_isomer_shift_mm_per_s": 0.8}, "ground_state": {"method": "r²SCAN", "program": "dft", "energy_above_hull_meV_per_atom": 0, "magnetic_order": "none"}, "notes_on_the_results": {"notes": ["The parameters are for atoms at rest. Velocities are for the γ ray of 73 keV. The splitting has the sign of eQVzz, for the ground level's tabulated quadrupole moment Q of +751 mb (Stone, IAEA, INDC(NDS)-0833, 2021). A site's number counts its element's sites in the structure's order.", "By Löwdin's projections in the DFT code, Ir1's d orbitals hold 7.87 electrons, and dxy + dx²−y² − (dxz + dyz)/2 − dz² is 0.00, with z along the axis of Vzz; Ir2's d orbitals hold 7.87 electrons, and dxy + dx²−y² − (dxz + dyz)/2 − dz² is +0.02, with z along the axis of Vzz; Ir3's d orbitals hold 7.88 electrons, and dxy + dx²−y² − (dxz + dyz)/2 − dz² is −0.01, with z along the axis of Vzz. These counts move charge from anions to cations, so they compare only between sites with like neighbours, and to about 0.03 electron. A positive imbalance makes Vzz more positive, but uneven p orbitals, which aren't counted, often outweigh it.", "The isomer shift is against Ir metal, from the density at the nucleus by a straight line that is fitted to the measured shifts of 7 sites. So few sites make the known error itself unsure, and five of them are complex ions, which we calculated in salts of our own choice."]}, "run_times": {"this_property": ["r²SCAN single point with electric field gradients (8 atoms, 3,510 k-points): 5.2 min on 4 vCPUs (Intel Xeon).", "r²SCAN single point with electric field gradients on a coarser k-mesh as a check (8 atoms, 1,728 k-points): 1.7 min on 4 vCPUs (Intel Xeon).", "r²SCAN single point (8 atoms, 864 k-points): 60 s on 4 vCPUs (AMD EPYC).", "Together these used 32 vCPU-minutes."]}}